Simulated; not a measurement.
{"step": "SiH3F* → SiH2F* + H*", "face": "HfSi(210)", "about": "Part of a network of reactions for the thermal atomic layer deposition of HfSi on itself. The slab was cut from the crystal at rev-vdW-DF2's lattice (a = 6.878, b = 3.778, c = 5.234 Å), and is 6.0 Å thick, with its lowest 42% of atoms held and Si outermost. In rev-vdW-DF2 it had the lowest surface energy of 39 endings of 9 low-index faces that aren't polar, each in its smallest cell, at chemical potentials midway between those of the film's equilibria with its two neighbouring solids. In rev-vdW-DF2's tests of this slab with Cl, CO and an adatom, a finer k-mesh than the energies' moved an energy of adsorption by up to 0.004 eV (0.2%), a wider cell (where the site was the same) by 0.009 eV (0.5%), and more held layers by 0.07 eV (4.1%), where the percentages are of those energies' mean size.", "method": "Plane-wave PAW DFT in our DFT code. rev-vdW-DF2 made the structures and vibrations, from starts that learned potentials proposed, and r²SCAN+rVV10, optB88-vdW and RPBE are single points on those structures. optB88-vdW is close kin to rev-vdW-DF2, so their agreement shows little, and RPBE has no dispersion, so it binds large fragments too weakly. A star marks what is adsorbed. Each fragment is alone in its cell on a clean face, where a film that grows is crowded and rough. Energies are electronic, with no zero-point energy unless they say so. The slab is Hf24Si24, with its lowest 20 atoms held, in a cell of 1.07 nm² by 22.5 Å, with a dipole correction. Its k-mesh is 2×2 shifted for structures and 3×3 for energies, which are extrapolated from a Gaussian smearing of 0.2 eV. Each energy had a search for lower electronic states. rev-vdW-DF2's also tested for a magnet, and the other methods have spin only where it found one. Wavenumbers are with the slab held still, so by the reduced mass the stretch of a bond to one of its atoms is too low, by up to about half where that atom is much the lighter. Reactants and products are each at their lowest found, and apart, from runs that aren't among those timed here. For a metal complex that any cycle doses, a whole silane, H2, O2, O3 and N2O, that is only among the forms in which it lands from the gas. Free molecules and solids were relaxed in rev-vdW-DF2 too, in cells and meshes of their own, and each method has one cutoff for them and the slab. Atoms count as bonded within 1.22 times the sum of their covalent radii plus 0.1 Å, and hollows of different stacking aren't told apart.", "search": "The learned potential PET-MAD began 18 scans and 40 guesses with the bonds half made, and refined the lowest, which it also tried at 24 other places. Another learned potential climbed from 32 copies of the lowest tops. DFT tried 4 of the lowest paths, and a lower one may exist. Moves between sites and conformers are taken to be faster than the step. One calculator jumped between all these structures, which is the likely cause of any warning on its trajectory's energy.", "known_errors": ["Against 15 barriers of small molecules on Ru, Rh, Ir and NiAl, derived from measurements (three are those of functionals that match molecular beams, one of them RPBE), the mean absolute error was 0.41 eV (46% of the mean size) in rev-vdW-DF2, 0.50 (55%) in r²SCAN+rVV10, 0.35 (39%) in optB88-vdW and 0.16 (18%) in RPBE. On average rev-vdW-DF2 put the 7 from the gas 0.56 eV (77%) too low, the 5 splittings on the surface 0.29 eV (31%) too low and the 3 recombinations 0.28 eV (22%) too high. In rev-vdW-DF2, 29 differences between them of over 0.2 eV (0.87 on average) were 58% off, and 86% had the right sign. So rev-vdW-DF2 missed our pass mark (0.2 eV and 25%, with differences under 50% off and 85% right in sign). RPBE met it. Trends between faces are barely tested. No measured case had a halogen, a precursor or a large ligand, or was on Mo or a silicide.", "A random 162 steps were searched again on PET-MAD alone, about three times as hard and from another seed. In rev-vdW-DF2 its top was over 0.1 eV lower (about 14% of a typical barrier) in 24, and that much higher in 11. Only 10 of the lower ones were converged saddles that lead to the products, and those were at most 0.5 eV lower.", "As a test of the program alone, VASP made r²SCAN+rVV10 single points on the same structures for 1099 steps of smaller fragments without spin. Its barriers differed from our DFT code's by a mean 0.004 eV (0.6% of their mean size), and by at most 0.03."], "outcome": "The top is a saddle that was converged on DFT's forces, with a negative curvature along its mode. DFT relaxations from its two sides gave the structures before and after it. Those could stop at 0.05 eV/Å, so either may be a shelf and no true minimum.", "top_above_the_reactants_eV": {"rev-vdW-DF2": 0.28, "r²SCAN+rVV10": 0.32, "optB88-vdW": 0.29, "RPBE": 0.32, "range": "0.04 eV, 13% of their mean size (0.04 eV without RPBE)"}, "top_above_the_free_molecule_eV": {"rev-vdW-DF2": -1.13, "r²SCAN+rVV10": -1.22, "optB88-vdW": -1.05, "RPBE": -0.45, "range": "0.77 eV, 80% of their mean size (0.17 eV without RPBE)", "signs": "agree"}, "reaction_energy_eV": {"rev-vdW-DF2": 0.16, "r²SCAN+rVV10": 0.17, "optB88-vdW": 0.23, "RPBE": 0.25, "range": "0.09 eV, 44% of their mean size (0.07 eV without RPBE)", "signs": "agree"}, "rates": {"about": "By transition-state theory, at kT/h over the highest in free energy of the top and the two sides, with no tunnelling, diffusion or count of equivalent paths. Where two fragments meet, a constant is per site, and is to be multiplied by both coverages. The adsorbate's atoms vibrate harmonically on a rigid slab, with imaginary modes and those under 50 cm⁻¹ raised to that, which understates the entropy of what is loosely bound.", "°C": [200, 300, 400], "forward": {"rev-vdW-DF2_zero_point_change_to_the_top_eV": -0.09, "rev-vdW-DF2_prefactor_over_the_top_at_300_°C_per_s": "1.1e+13", "log10_rate_constant_per_s": {"rev-vdW-DF2": [10.9, 11.4, 11.7], "r²SCAN+rVV10": [10.5, 11.0, 11.4], "optB88-vdW": [10.8, 11.2, 11.5], "RPBE": [10.5, 11.0, 11.4], "range": [0.4, 0.4, 0.3], "range_without_RPBE": [0.4, 0.4, 0.3]}}, "backward": {"rev-vdW-DF2_zero_point_change_to_the_top_eV": -0.03, "rev-vdW-DF2_prefactor_over_the_top_at_300_°C_per_s": "1.2e+13", "log10_rate_constant_per_s": {"rev-vdW-DF2": [12.1, 12.3, 12.4], "r²SCAN+rVV10": [11.7, 12.0, 12.2], "optB88-vdW": [12.7, 12.8, 12.9], "RPBE": [12.6, 12.7, 12.8], "range": [1.0, 0.8, 0.7], "range_without_RPBE": [1.0, 0.8, 0.7]}}, "from_the_gas": {"about": "Of an ideal gas that is trapped at every collision, and then either leaves or takes this step, on 15 sites a nm².", "collisions_per_site_and_s_at_10_Pa": [11000.0, 10000.0, 9600.0], "log10_chance_per_collision": {"rev-vdW-DF2": [0.0, 0.0, 0.0], "r²SCAN+rVV10": [0.0, 0.0, 0.0], "optB88-vdW": [0.0, 0.0, 0.0], "RPBE": [0.0, -0.1, -0.3], "range": [0.0, 0.1, 0.3], "range_without_RPBE": [0.0, 0.0, 0.0]}}}, "in_rev-vdW-DF2": {"apart": {"SiH3F*": "Si to 2 Hf and 1 Si; H to 1 Hf (×2)", "SiH2F*": "Si to 2 Hf and 1 Si; H to 1 Hf (×2)", "H*": "H to 2 Hf"}, "along_the_path": {"before": {"eV_against_the_top_on_the_structures_mesh": -0.28, "parting_Si2–H4_Å": 1.63, "bonded": "Si to 2 Hf and 1 Si; H to 1 Hf (×2)"}, "top": {"eV_against_the_top_on_the_structures_mesh": 0.0, "parting_Si2–H4_Å": 1.97, "bonded": "Si to 2 Hf; H to 1 Hf (×2)"}, "after": {"eV_against_the_top_on_the_structures_mesh": -0.07, "parting_Si2–H4_Å": 2.52, "bonded": "Si to 2 Hf; H to 2 Hf; H to 1 Hf"}}, "at_the_top": {"bonds_to_the_slab_Å": {"Si2–Hf(s)": [2.74, 2.81], "H4–Hf(s)": [1.94], "H5–Hf(s)": [2.02]}, "own_bonds_Å": {"F1–Si2": 1.64, "Si2–H3": 1.5, "Si2–H5": 1.62}, "bader_charge_e": -0.85, "bader_charges_e": {"F1": -0.87, "Si2": 1.79, "H3": -0.64, "H4": -0.47, "H5": -0.66}, "work_function_eV": {"clean": 4.4, "with_it": 4.8}, "d_band_centre_of_the_bonded_atoms_when_clean_eV": 1.42, "largest_move_of_a_slab_atom_Å": 0.16, "wavenumbers_cm-1": "544i 72 106 169 236 275 520 661 725 768 794 1270 1428 1509 2119", "structure_Å": "F1 0.00 0.00 2.44; Si2 0.63 1.28 1.63; H3 1.39 2.01 2.69; H4 1.71 -0.13 0.79; H5 -0.73 2.17 1.63; Hf(s) 1.92 1.01 -0.77; Hf(s) -0.99 2.40 -0.37"}}, "run_times": ["a search for a fragment's poses with the learned potential PET-MAD (53 atoms): 252 s on 16 vCPUs (Intel Xeon).", "a search for a step's saddles with the learned potential PET-MAD (53 atoms): 510 s on 16 vCPUs (AMD EPYC).", "rev-vdW-DF2 search for a saddle and its ends in our DFT code, with the learned potential PET-MAD choosing the steps, 2 runs (53 atoms): 240 to 719 s each on 16 vCPUs (Intel Xeon).", "rev-vdW-DF2 relaxation of a slab in our DFT code (48 atoms): 69 s on 16 vCPUs (Intel Xeon).", "rev-vdW-DF2 single point on a slab in our DFT code, with a search for lower electronic states, 3 runs (48 to 53 atoms): 25 to 248 s each on 16 vCPUs (AMD EPYC, Intel Xeon).", "r²SCAN+rVV10 single point on a slab in our DFT code, with a search for lower electronic states, 2 runs (48 to 53 atoms): 90 to 99 s each on 16 vCPUs (AMD EPYC).", "optB88-vdW single point on a slab in our DFT code, with a search for lower electronic states, 2 runs (48 to 53 atoms): 47 to 50 s each on 16 vCPUs (AMD EPYC, Intel Xeon).", "RPBE single point on a slab in our DFT code, with a search for lower electronic states, 2 runs (48 to 53 atoms): 24 to 57 s each on 16 vCPUs (AMD EPYC, Intel Xeon).", "searches for saddles and their ends with a learned potential, and not DFT (53 atoms): 22 s on one shared H100.", "rev-vdW-DF2 force constants of an adsorbate by finite differences in our DFT code (53 atoms): 368 s on 16 vCPUs (AMD EPYC)."]}